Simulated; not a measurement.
{"material": "amorphous Ta₅₈Ge₄₂ oxide", "family": "optical oxide films and glasses", "design": {"base": "Ta", "second": "Ge", "second_percent": 42, "third": null, "third_percent": 0, "fourth": null, "fourth_percent": 0}, "nominal_atomic_percent": {"Ge": 12.77, "O": 69.6, "Ta": 17.63}, "method": "One cell of this glass, which learned potentials quenched from the melt and DFT then relaxed. One cell's values scatter about the glass's. Springs kept the hot anions from pairing. So fast a quench leaves more disorder than a real glass has, and the composition may really crystallise or unmix. VASP then calculated the cells in r²SCAN+rVV10 at one k-point, without spin. A cell counts as relaxed if no force is over 0.15 eV/Å. A learned potential proposes how the ions follow a strain or a field, and directions in which it slides are pinned. That can leave one cell's modulus a fifth too high. The moduli are Voigt's averages, an upper bound. Neighbours are counted within 1.32 times the cation's usual distance to its three nearest anions, and their means are over the cations. The mean bond length averages each kind of bond's median. The formation energy is from the elements' crystals and molecules, whose runs had their own cutoff and k-meshes, with no correction. The electrons' responses are plain r²SCAN's. The spectrum is of independent electrons on a finer mesh, with the empty bands raised by HSE06's shift. Tauc's line is fitted where α is 30,000 to 200,000 per cm, and no gap is given where it ends well below the cells' lowest transitions. The index is at 633 nm, from ε∞ in a finite field, with that spectrum's dispersion.", "check_against_measurements": {"summary": "Against measurements on dense films and bulk glasses of oxides and oxynitrides, this method's mean error, and its root-mean-square error in a change, were: density 1% low and 5% (45 cases); Young's modulus 18% low and 21% (29 cases); index 1% high and 3% (34 cases); dielectric constant κ 3% low and 37% (76 cases); Tauc gap 13% low and 23% (31 cases, and 1 with no value). Over amorphous materials of all sorts, they were 1% high and 2% for 50 bond lengths, and 1% high and 13% for 53 coordination numbers. No formation energy or thermal conductivity was compared.", "properties": {"density": {"bar": "met", "least_change_taken_as_resolved": "12%"}, "Young's modulus": {"bar": "missed, with an error in a change of 21% (23% among films), against a bar of 11% and 64% for predicting no change", "least_change_taken_as_resolved": "26%"}, "refractive index": {"bar": "missed, with an error in a change of 4.1% among films, against a bar of 3.5% and 19% for predicting no change", "least_change_taken_as_resolved": "7%"}, "dielectric constant κ": {"bar": "missed, with an error in a change of 37% (45% among films), against a bar of 15% and 90% for predicting no change", "least_change_taken_as_resolved": "57%"}, "Tauc gap": {"bar": "missed, with an error in a change of 23%, against a bar of 9% and 39% for predicting no change", "least_change_taken_as_resolved": "26%"}, "mean bond length": {"bar": "missed, with an error in a change of 2.7% among films, against a bar of 2% and 22% for predicting no change", "least_change_taken_as_resolved": "4%"}, "mean coordination number": {"bar": "missed, with an error in a change of 13% (15% among films), against a bar of 10% and 69% for predicting no change", "least_change_taken_as_resolved": "17%"}}}, "atoms_in_the_cell": {"Ge": 13, "O": 71, "Ta": 18}, "density_g_per_cm3": 6.108, "youngs_modulus_gpa": 67.357, "mean_coordination": 4.968, "mean_bond_length_angstrom": 1.874, "formation_energy_ev_per_atom": -2.517, "static_dielectric_constant": 14.336, "refractive_index": 1.932, "tauc_gap_ev": 4.905, "bulk_modulus_gpa": 46.248, "shear_modulus_gpa": 26.787, "electronic_dielectric_constant": 3.609, "hse06_gap_between_levels_at_gamma_ev": 4.675, "failures": [], "structure_from_the_learned_potential": {"cubic_cell_side_angstrom": 11.381, "positions_angstrom": {"Ge": [[2.852, 4.506, 10.794], [6.953, 6.575, 8.156], [10.63, 6.105, 0.324], [9.546, 9.014, 0.561], [5.127, 5.701, 0.999], [1.307, 6.801, 9.715], [5.98, 9.962, 10.207], [4.333, 6.692, 5.024], [7.627, 1.141, 11.234], [8.421, 1.819, 2.905], [4.035, 2.247, 9.16], [8.17, 0.536, 5.852], [10.292, 4.374, 8.743]], "O": [[10.533, 2.413, 11.136], [4.775, 9.459, 6.833], [2.836, 7.681, 9.424], [7.049, 2.66, 3.49], [1.237, 0.799, 9.984], [8.165, 9.575, 1.461], [0.727, 7.13, 11.318], [10.22, 5.257, 7.231], [8.08, 6.223, 9.406], [4.069, 6.577, 6.761], [8.746, 3.679, 9.103], [5.497, 4.283, 1.942], [4.211, 3.727, 10.026], [3.797, 0.985, 10.305], [0.374, 7.581, 8.451], [2.119, 10.15, 0.345], [10.031, 2.462, 2.589], [10.821, 5.516, 9.965], [4.34, 9.848, 9.537], [3.169, 7.709, 4.263], [1.11, 2.728, 2.97], [0.673, 6.981, 5.042], [10.877, 10.628, 9.114], [5.508, 7.068, 1.976], [5.74, 7.774, 4.924], [5.981, 8.862, 0.16], [8.958, 0.414, 10.266], [2.824, 2.234, 7.903], [1.942, 1.727, 5.244], [7.267, 2.827, 11.074], [6.228, 0.182, 10.907], [1.974, 5.185, 9.46], [7.639, 7.224, 6.705], [0.11, 3.109, 8.495], [3.444, 5.703, 0.532], [10.795, 10.307, 0.693], [6.135, 5.486, 10.991], [6.479, 4.894, 7.724], [7.683, 2.194, 6.273], [7.067, 9.882, 8.852], [11.092, 1.843, 6.149], [1.078, 9.151, 3.095], [5.577, 7.47, 8.709], [4.15, 2.38, 3.433], [9.879, 7.443, 1.212], [0.224, 0.233, 3.518], [7.062, 10.622, 5.43], [5.612, 9.812, 3.138], [0.385, 9.786, 5.896], [6.827, 5.126, 4.575], [9.434, 6.3, 4.838], [9.818, 8.976, 7.538], [0.565, 0.978, 1.068], [7.729, 7.784, 3.273], [2.737, 0.16, 2.546], [5.582, 2.057, 8.356], [8.976, 5.135, 0.427], [1.931, 10.208, 8.534], [1.274, 4.4, 6.326], [2.241, 8.444, 6.806], [9.132, 8.944, 10.273], [9.129, 0.981, 4.381], [4.251, 5.21, 4.16], [1.91, 3.302, 0.253], [4.935, 0.559, 5.114], [11.336, 4.873, 1.384], [5.112, 3.284, 5.745], [8.899, 0.105, 7.334], [3.202, 10.282, 4.774], [10.769, 3.924, 4.559], [8.061, 0.846, 1.533]], "Ta": [[2.701, 10.845, 10.113], [10.959, 0.593, 10.778], [6.322, 3.172, 7.055], [7.597, 6.76, 4.842], [8.974, 10.113, 8.718], [1.127, 10.698, 2.033], [0.404, 9.318, 7.723], [3.274, 0.879, 4.225], [10.984, 5.463, 5.527], [5.438, 3.747, 3.732], [0.337, 3.048, 1.261], [7.781, 4.642, 10.553], [1.208, 2.726, 7.003], [5.231, 10.037, 5.107], [1.644, 8.62, 4.894], [11.222, 1.953, 4.223], [6.563, 8.683, 2.016], [3.914, 8.091, 7.932]]}}, "structure_relaxed_by_dft": {"cubic_cell_side_angstrom": 11.321, "positions_angstrom": {"Ge": [[2.85, 4.451, 10.736], [6.797, 6.619, 8.199], [10.44, 5.985, 0.272], [9.461, 8.922, 0.529], [5.03, 5.709, 1.134], [1.268, 6.73, 9.65], [5.998, 9.761, 10.099], [4.359, 6.724, 5.123], [7.562, 1.074, 11.117], [8.41, 1.823, 2.856], [4.106, 2.256, 9.07], [8.224, 0.619, 5.819], [10.059, 4.263, 8.62]], "O": [[10.446, 2.359, 11.041], [4.701, 9.536, 6.807], [2.787, 7.619, 9.463], [7.058, 2.628, 3.526], [1.232, 0.787, 9.836], [8.103, 9.575, 1.407], [0.55, 7.066, 11.193], [10.054, 5.173, 7.13], [7.972, 6.208, 9.418], [4.154, 6.7, 6.863], [8.395, 3.654, 8.798], [5.512, 4.335, 2.079], [4.241, 3.743, 9.943], [3.831, 1.005, 10.232], [0.362, 7.432, 8.324], [2.132, 10.075, 0.295], [10.028, 2.455, 2.546], [10.591, 5.341, 9.882], [4.33, 9.796, 9.481], [3.19, 7.637, 4.238], [1.178, 2.657, 2.903], [0.714, 6.952, 5.014], [10.882, 10.466, 9.026], [5.381, 7.111, 2.074], [5.731, 7.858, 4.923], [5.984, 8.681, 0.129], [8.917, 0.362, 10.148], [2.841, 2.215, 7.864], [1.886, 1.778, 5.239], [7.147, 2.751, 10.916], [6.209, 0.037, 10.856], [1.9, 5.097, 9.427], [7.551, 7.182, 6.738], [11.269, 2.988, 8.451], [3.361, 5.621, 0.61], [10.739, 10.199, 0.648], [6.011, 5.497, 11.028], [6.224, 4.961, 7.868], [7.944, 2.291, 6.297], [7.059, 9.831, 8.712], [11.001, 1.834, 6.103], [1.074, 9.034, 2.993], [5.536, 7.651, 8.799], [4.101, 2.455, 3.512], [9.658, 7.316, 1.163], [0.314, 0.213, 3.488], [7.017, 10.709, 5.421], [5.569, 9.88, 3.105], [0.406, 9.753, 5.819], [6.861, 5.2, 4.548], [9.432, 6.346, 4.815], [9.792, 8.848, 7.405], [0.556, 0.928, 1.002], [7.706, 7.843, 3.262], [2.779, 0.145, 2.448], [5.695, 2.017, 8.347], [8.81, 4.97, 0.44], [2.051, 10.042, 8.444], [1.231, 4.395, 6.414], [2.213, 8.356, 6.744], [9.073, 8.851, 10.17], [9.149, 0.95, 4.299], [4.271, 5.163, 4.397], [1.918, 3.196, 0.188], [4.804, 0.609, 5.09], [11.239, 4.805, 1.325], [5.483, 3.245, 5.842], [8.967, 0.078, 7.26], [3.126, 10.222, 4.719], [10.819, 3.936, 4.47], [8.054, 0.868, 1.474]], "Ta": [[2.699, 10.837, 10.036], [10.886, 0.539, 10.665], [6.626, 3.223, 7.259], [7.607, 6.823, 4.851], [8.963, 9.993, 8.594], [1.151, 10.616, 1.973], [0.444, 9.195, 7.624], [3.183, 0.924, 4.15], [10.963, 5.453, 5.493], [5.469, 3.74, 3.881], [0.343, 2.99, 1.212], [7.577, 4.617, 10.494], [1.173, 2.696, 7.028], [5.217, 10.053, 5.085], [1.683, 8.617, 4.792], [11.204, 1.946, 4.192], [6.504, 8.69, 2.024], [3.815, 8.244, 7.99]]}}, "run_times": ["melt and quench on the learned potential PET-MAD-S 1.6 (with VASP's single points, to correct its pressure), 6 runs (102 atoms): 7,364 to 14,751 s each on 4 vCPUs (AMD EPYC, Intel Xeon).", "r²SCAN+rVV10 relaxation in VASP, 6 runs (102 atoms): 1,117 to 2,859 s each on 16 vCPUs (AMD EPYC, Intel Xeon).", "r²SCAN response to a field in VASP, 4 runs (102 atoms): 2,128 to 3,146 s each on 16 vCPUs (AMD EPYC, Intel Xeon).", "r²SCAN+rVV10 force constants in VASP, 4 runs (102 atoms): 1,344 to 2,083 s each on 16 vCPUs (AMD EPYC).", "r²SCAN+rVV10 elastic constants in VASP, 6 runs (102 atoms): 1,736 to 2,415 s each on 16 vCPUs (AMD EPYC, Intel Xeon).", "HSE06 levels in VASP, 4 runs (102 atoms): 250 to 414 s each on 16 vCPUs (AMD EPYC, Intel Xeon).", "r²SCAN optical spectrum in VASP, 4 runs (102 atoms): 761 to 1,845 s each on 16 vCPUs (AMD EPYC, Intel Xeon).", "r²SCAN response to a field in VASP (again, by damped steps, as the Born charges had missed their sum rule) (102 atoms): 4,912 s on 16 vCPUs (AMD EPYC)."]}